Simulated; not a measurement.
{"formula": "OsSbS", "space_group": "P2_1/c", "property": "lattice thermal conductivity", "of": {"temperature_K": 600}, "method": {"name": "the phonons' Boltzmann equation with three-phonon, four-phonon and isotope scattering, and wave-like tunnelling between branches, on forces from r²SCAN", "program": "The DFT code, phono3py 4.13 and FourPhonon 1.3, with our own scripts for the force constants", "known_error": "In our test of r²SCAN near 300 K on 44 crystals that are bonded in three dimensions, it lay typically 13% above single crystals' measured values and 50% above polycrystals', and one in ten was off by a factor of 2."}, "notes": ["The conductivity is a mean over directions, for the perfect lattice as it is at 0 K, whether or not that survives to this temperature.", "The force constants were fitted to the forces in 118 randomly displaced supercells, with Born charges found by perturbation theory with r²SCAN.", "The strongest bonds set the cubic forces' share, which says little of a loosely held atom.", "The carriers' medians are weighted by the heat that each mode carries, and that of the free path needn't be the product of the other two. These medians follow whichever modes still carry the heat, so more scattering can raise them.", "Branches are counted from the lowest at each wavevector.", "The phonons' mesh has 729 wavevectors, and a listed mode's share of the heat is that of all its equivalent wavevectors together. The modes nearest Γ also stand for the longer waves that the mesh misses, so their shares, and those of the lowest frequencies, depend on the mesh.", "Tunnelling between branches is in the conductivity, and is left out of the shares of the heat and of the medians.", "The grains' walls are taken to scatter every phonon. The values by axis within one grain include tunnelling.", "The crystal is taken as perfectly ordered, and any mixing of its elements on one kind of site, as in a solid solution, would usually lower the conductivity, and greatly if their masses differ widely.", "Wavevectors q are in the reciprocal axes of the conventional cell.", "The values leave out spin–orbit coupling.", "The remaining notes are on the crystal's structure and ground state.", "The gap in r²SCAN is typically 20 to 30% too narrow, by our tests."], "structure": {"cell": {"a": 6.243, "b": 6.164, "c": 6.252, "beta": 111.48}, "sites": [["Os", "4e", 0.2044, 0.0132, 0.1978], ["Sb", "4e", 0.3509, 0.6296, 0.1277], ["S", "4e", 0.1466, 0.1323, 0.8197]], "relaxed_in": "r²SCAN", "starting_structure": "a calculated one from the Materials Project"}, "values": {"conductivity_W_per_m_K": 13, "conductivity_by_axis_W_per_m_K": {"a": 14, "b": 11, "c": 14}, "principal_conductivities_W_per_m_K": [11, 13, 15], "isotopically_pure_conductivity_W_per_m_K": 13, "conductivity_in_100_nm_grains_W_per_m_K": 7.8, "conductivity_by_axis_within_one_100_nm_grain_W_per_m_K": {"a": 7.9, "b": 6.8, "c": 8.0}, "frequency_below_which_heat_is_carried_in_100_nm_grains_cm-1": {"50%": 93, "90%": 147}, "percent_of_heat_by_the_lowest_three_branches_in_100_nm_grains": 61, "lattice_thermal_diffusivity_mm2_per_s": 6.1, "isochoric_heat_capacity_MJ_per_m3_K": 2.16, "heat_carriers": {"median_free_path_nm": 59, "median_speed_km_per_s": 2.9, "median_lifetime_ps": 20, "percent_of_heat_capacity_that_carries_half_the_heat": 1.9}, "frequency_below_which_heat_is_carried_cm-1": {"50%": 74, "90%": 136}, "percent_of_heat_by_frequency_cm-1": {"0 to 20": 5, "20 to 40": 14, "40 to 60": 16, "60 to 80": 19, "80 to 100": 15, "100 to 120": 11, "120 to 140": 11, "140 to 160": 4, "over 160": 4}, "percent_of_heat_by_branch": {"1": 29, "2": 20, "3": 24, "4": 4, "5": 5, "6": 4, "7 to 36": 15}, "modes_that_carry_the_most_heat": [{"branch": 3, "at": "q = (1/9, 0, −1/9)", "equivalent_wavevectors": 2, "frequency_cm-1": 36, "speed_km_per_s": 4.9, "lifetime_ps": 120, "percent_of_heat": 2.1}, {"branch": 1, "at": "q = (0, 1/9, 0)", "equivalent_wavevectors": 2, "frequency_cm-1": 17, "speed_km_per_s": 2.8, "lifetime_ps": 240, "percent_of_heat": 1.3}, {"branch": 3, "at": "q = (0, 0, 1/9)", "equivalent_wavevectors": 2, "frequency_cm-1": 35, "speed_km_per_s": 5.4, "lifetime_ps": 63, "percent_of_heat": 1.3}, {"branch": 3, "at": "q = (1/9, 1/9, 0)", "equivalent_wavevectors": 4, "frequency_cm-1": 47, "speed_km_per_s": 5.2, "lifetime_ps": 38, "percent_of_heat": 1.2}, {"branch": 3, "at": "q = (0, 1/9, 1/9)", "equivalent_wavevectors": 4, "frequency_cm-1": 46, "speed_km_per_s": 5.2, "lifetime_ps": 37, "percent_of_heat": 1.2}, {"branch": 1, "at": "q = (1/9, 0, 0)", "equivalent_wavevectors": 2, "frequency_cm-1": 19, "speed_km_per_s": 3.0, "lifetime_ps": 180, "percent_of_heat": 1.1}, {"branch": 1, "at": "q = (0, 0, 1/9)", "equivalent_wavevectors": 2, "frequency_cm-1": 19, "speed_km_per_s": 3.1, "lifetime_ps": 160, "percent_of_heat": 1.1}, {"branch": 2, "at": "q = (1/9, 1/9, −1/9)", "equivalent_wavevectors": 4, "frequency_cm-1": 30, "speed_km_per_s": 3.2, "lifetime_ps": 83, "percent_of_heat": 1.1}], "heat_capacity_weighted_anharmonic_linewidth_percent_of_frequency": 0.71, "cubic_forces_at_classical_thermal_displacements_percent_of_harmonic": 16, "four_phonon_percent_of_heat_carrying_phonons_scattering": 6, "tunnelling_percent_of_conductivity": 1}, "ground_state": {"method": "r²SCAN", "program": "dft", "energy_above_hull_meV_per_atom": 0, "magnetic_order": "none"}, "notes_on_the_results": {"notes": ["The direction of the lowest principal value lies along b.", "The conductivity would be 7% higher without four-phonon scattering, and 1% lower in the relaxation-time approximation.", "Our own correction for the longest sound waves, which phono3py's mesh samples poorly, gives 9% of the conductivity.", "By the fitted force constants, the lowest optical mode at Γ is 109 cm⁻¹, with 69% of its kinetic energy on Sb and 26% on Os; and the lowest mode of the waves that double the cell, at q = (1/2, 0, 0), is 71 cm⁻¹, moving the atoms mostly along c, with 61% of its kinetic energy on Os, 29% on Sb and 11% on S. A mode can be low because its atoms are heavy, so these shares needn't show which atom is held most loosely.", "A separate calculation of its harmonic spectrum, by frozen waves, found no imaginary mode at its own wavevectors."]}, "run_times": {"this_property": ["Drawing of randomly displaced supercells: 2 s on 4 vCPUs (AMD EPYC).", "r²SCAN single point, 98 runs: from 7 s (36 atoms, 12 k-points) to 38 s (60 atoms, 16 k-points) on 16 vCPUs (AMD EPYC), summing to 24 min.", "r²SCAN single point, 24 runs: from 18 s (36 atoms, 2×2×2 k-mesh) to 29 s (48 atoms, 6 k-points) on 4 vCPUs (AMD EPYC), summing to 8.8 min.", "r²SCAN DFPT permittivity and Born charges with their ground state (12 atoms, 5×5×5 k-mesh, further k-points of its own for the field's response): 39 s on 16 vCPUs (AMD EPYC).", "phono3py and FourPhonon, phonon Boltzmann transport with three-phonon scattering and randomly sampled four-phonon processes, after a fit of force constants to given forces (12 atoms, 729 three-phonon q-points): 7.1 min on 16 vCPUs (AMD EPYC).", "Together these used 9.2 vCPU-hours."]}}